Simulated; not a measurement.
{"formula": "Mn6OF11", "space_group": "C2", "property": "a calculation that gave no result", "of": {"calculation": "magnetocrystalline anisotropy", "settings": {"functional": "r2SCAN", "self-consistent": false}}, "method": {"name": "magnetocrystalline anisotropy, for the crystal as relaxed in r²SCAN+U (U = 1.7 eV on Mn)", "program": "dft"}, "notes": ["The remaining notes are on the crystal's structure and ground state.", "In our tests on five chlorides and bromides, the gap in r²SCAN with a U was up to 1.5 eV too narrow. We have tested no fluoride, whose gap may be several eV too narrow.", "r²SCAN+U can choose the wrong magnetic order, or give one to a crystal that really has none."], "structure": {"cell": {"a": 9.533, "b": 6.738, "c": 7.644, "beta": 110.8}, "sites": [["Mn", "2a", 0, 0, 0], ["Mn", "2b", 0, 0.0251, 0.5], ["Mn", "4c", 0.1572, 0.536, 0.1573], ["Mn", "4c", 0.1682, 0.5298, 0.6674], ["O", "2a", 0, 0.7265, 0], ["F", "2a", 0, 0.3025, 0], ["F", "4c", 0.064, 0.5276, 0.3694], ["F", "4c", 0.0958, 0.0207, 0.2896], ["F", "4c", 0.1675, 0.2225, 0.6632], ["F", "4c", 0.1758, 0.8369, 0.6694], ["F", "4c", 0.226, 0.0179, 0.0326]], "relaxed_in": "r²SCAN+U (U = 1.7 eV on Mn)", "starting_structure": "a calculated one from the Alexandria database"}, "ground_state": {"method": "r²SCAN+U", "program": "dft", "energy_above_hull_meV_per_atom": 27, "magnetic_order": "ferrimagnetic"}, "notes_on_the_results": {"notes": ["The anisotropy is not settled, since the spins' response to spin–orbit coupling comes out unstable. An unstable response may be the method's fault, or the calculated collinear order may be no minimum.", "The remaining notes are on the crystal's structure and ground state.", "Another structure of this formula, one from the Materials Project in space group P-1, lies 16 meV per atom below the crystal."]}, "run_times": {"this_calculation": ["r²SCAN single point with force-theorem magnetic anisotropy, stopped by an error, 3 runs (18 atoms, 75 k-points, spin-polarised): 74 s to 2.2 min each on 16 vCPUs (AMD EPYC), summing to 5.0 min."]}}